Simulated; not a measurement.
{"formula": "TiAl", "space_group": "Pnma", "property": "optical response and colour of a metal", "method": {"name": "r²SCAN", "program": "dft", "known_error": "In our tests on 21 metals, its reflectance near 633 nm missed the measured one by 4 percentage points in the median, but by 19 to 28 in copper, TiN and AuAl₂, and in an earlier test by 38 in VN."}, "notes": ["The spectrum is that of independent particles, without local fields or spin–orbit coupling. The free electrons' damping isn't calculated, but taken as 0.1 eV. The transitions between bands are smeared by 0.1 eV, and their lifetimes, which would smooth peaks and dips, are left out.", "A reflectance is a flat surface's at normal incidence, and the colour is that of its mirror reflection in daylight. They and ε are means over polarisations. The film is free-standing and has that mean ε, and the sunlight is AM1.5G. The sphere is far smaller than the wavelength, and a value for a range is a mean over photon energy.", "These are the figures of the magnetic order that is given, and can change much with that order. The plasma energy and colour can be far off if the moments are false.", "The lowest plasmon is taken as the first energy at which ε₁ rises through zero with an ε₂ under 2, or under 5 if that zero is sharp. The strongest peak of energy loss can lie far higher. Over 8 eV ε₁ often grazes zero, so the plasmon can be many eV wide, and another zero could have counted. Its energy hasn't been tested against measurement."], "caution": "The crystal's structure or ground state is in some doubt; see the notes after the results.", "structure": {"cell": {"a": 5.245, "b": 4.499, "c": 5.462}, "sites": [["Ti", "4c", 0.1168, 0.25, 0.1248], ["Al", "4c", 0.0863, 0.25, 0.6263]], "relaxed_in": "r²SCAN", "starting_structure": "a calculated one from the Open Quantum Materials Database"}, "values": {"unscreened_plasma_energy_of_free_electrons_eV": 2.3, "least_unscreened_plasma_energy_over_polarisations_eV": 2.06, "polarisation_of_plasmon_and_onset": "along a", "lowest_plasmon_eV": 16.85, "interband_onset_eV": null, "reflectance_percent": {"450 nm": 54, "550 nm": 54, "633 nm": 52, "650 nm": 53}, "permittivity_at_633_nm": {"ε1": 3.6, "ε2": 21}, "interband_ε2": {"0.5 eV": 47, "0.75 eV": 40, "1 eV": 32, "1.25 eV": 27, "1.5 eV": 28, "2 eV": 21, "3 eV": 14, "5 eV": 7.8}, "colour_CIELAB": {"L*": 78, "a*": -1, "b*": 0, "C*": 1}, "sunlight_absorbed_by_an_opaque_piece_percent": 45, "daylight_through_a_10_nm_film_percent": 20, "width_of_hyperbolic_range_eV": 0.0, "absorption_of_a_small_sphere_in_water_um2_per_um3": {"400 to 700 nm": 14, "700 to 1350 nm": 4.4}, "mean_interband_ε2_from_800_to_2500_nm": 34}, "ground_state": {"method": "r²SCAN", "program": "dft", "energy_above_hull_meV_per_atom": 23, "magnetic_order": "antiferromagnetic", "kind_of_order_is_decided_in_this_method": false}, "notes_on_the_results": {"notes": ["The free electrons' plasma energy is 2.30 eV (2.5 along a, 2.4 along b and 2.1 along c). The plasmon is given for light polarised along a, where the crystal conducts best. That polarisation's ε₁ first rises through zero at 0.43 eV, but with an ε₂ of 48 that is too damped to count as a plasmon. The lowest zero that is sharp, or has little loss, is the plasmon at 16.85 eV.", "Up to 8 eV, the mean ε₂ of the transitions between bands has a local peak of 13 at 6.4 eV. For light polarised along a, the ε₂ of the transitions between bands is already over 1 at 0.3 eV, the lowest energy that is looked at, so no onset is given. A clear window, in which it stays under 1 just above the plasmon, is looked for only where the plasmon lies under 5 eV.", "At 633 nm, by axis, ε is −1.2 + 25i along a, 4.5 + 18i along b and 7.6 + 21i along c. Depending on the polarisation, it reflects 58% along a, 48% along b and 50% along c, a contrast of 10 points.", "The absorption of a small sphere of it in water has no strong, clear peak between 0.5 and 5 eV, but rises to 46 μm² per μm³ by 5 eV. The sphere's plasmon needs ε₁ near −3.5 and a small ε₂.", "From 4.30 eV to 5.36 eV, ε₁ is negative for one polarisation and positive for another, and that is the widest of several such stretches. But to count as hyperbolic it has to be larger in size than ε₂ in both, and no such range is 0.05 eV wide. Within that stretch it comes nearest at 5.12 eV, where ε is 4.0 + 7.0i along a, 2.4 + 8.2i along b and −0.89 + 8.1i along c.", "The remaining notes are on the crystal's structure and ground state.", "The crystal lies 23 meV per atom above another structure of this formula, one from the Materials Project in space group P4/mmm.", "The magnetic order is undecided, since the lowest states are too close to rank with confidence. Only some starts reach its moments, and DFT often gives such a metal moments that the real one lacks, so this one's may not be real."]}, "run_times": {"this_property": ["r²SCAN single point with independent-particle optics (8 atoms, 672 k-points, 60 empty bands, spin-polarised): 12 min on 16 vCPUs (AMD EPYC)."]}}